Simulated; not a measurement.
{"material": "amorphous SiO₂/largely crystalline HfO₂ with an oxide layer of 75% Zr and 25% Ta", "family": "dipole layers between amorphous silica and largely crystalline hafnia", "design": {"dopant": "Zr", "codopant": "Ta", "share": 25}, "added_cations_1e14_per_cm2": {"Ta": 1.81, "Zr": 5.44}, "method": "Learned potentials made this structure. NEP89 quenched the two films, and PET-MAD relaxed them, and then, with every mass set to 25 u, melted the middle of the stack at 5000 K, held it at 3200 K for 4.5 ps, cooled it to 1400 K in 9 ps and then to 100 K, and relaxed it. r²SCAN at 500 eV (PAW, Γ point, dipole correction) then relaxed it for up to 12 steps, towards 0.12 eV/Å. Atoms tagged 0 stayed where the potentials put them, and those tagged 2 moved as one body. The undoped stacks' and crystalline oxides' values were calculated beforehand in the DFT code, with the same PAW files. A threshold shift is the vacuum step of a blank, which is the same stack with a layer of HfO₂, less this stack's.", "check_against_measurements": "This method missed its check: for six elements, differences between mean shifts were 0.32 V off, where 0.25 was allowed and predicting no change gives 0.44. That supports a large change's direction, and not its size. The other quantities are unchecked. No measured shift was compared for Zr.", "limits": "There is no silicon channel, gate metal or fixed charge, and the layer was put at the interface by hand. The potentials have no explicit long-range electrostatics. PET-MAD's energies favour large dipoles more than r²SCAN's do, so it probably exaggerates differences between layers. The slab's free faces can set its gap. The melt's height is fixed by an assumed volume for each oxide, which the added thickness mostly repeats.", "note": "This is one small glass. Its step scatters from glass to glass by 0.6 to 1.2 V, depending on the layer, so only the mean of many is a prediction. A state's shares are as the DFT code divides it among the atoms, and another division would give other shares.", "zero_of_the_shifts": "The blank only adds HfO₂ to HfO₂, which should shift nothing, yet its vacuum step lies 0.26 ± 0.05 V from that of the stack with no layer, for an unknown cause. So the zero of these shifts is unsure by about that much, and those from the blank were mostly more negative than the measured ones. This layer's mean shift is negative from the blank and positive from the stack with no layer, so the calculation doesn't show which way it moves a threshold.", "threshold_shift_of_all_cells_V": {"mean": -0.126, "standard_error": 0.059, "cells": 127, "mean_from_the_stack_with_no_layer": 0.139}, "r2SCAN": {"vacuum_step_hafnia_less_silica_eV": -1.366, "slab_gap_eV": 4.084, "highest_filled_state_shares": {"O": 0.95, "Si": 0.0, "Hf": 0.05, "Ta": 0.0, "Zr": 0.0}, "lowest_empty_state_shares": {"O": 0.42, "Si": 0.0, "Hf": 0.54, "Ta": 0.04, "Zr": 0.01}, "threshold_shift_V": 0.276, "largest_force_left_eV_per_angstrom": 0.678, "dopants": {"Ta": {"effective_coordination_number": 4.34, "oxygen_bond_angstrom": 1.915, "share_of_its_oxygens_on_Si": 0.0, "share_of_its_oxygens_on_Hf": 0.8}, "Zr": {"effective_coordination_number": 4.82, "oxygen_bond_angstrom": 2.038, "share_of_its_oxygens_on_Si": 0.27, "share_of_its_oxygens_on_Hf": 0.5}}, "Si_O_Si_bridges": 45, "oxygens_on_one_Si": 6, "O_O_bonds": 0}, "structure_from_the_learned_potentials": {"cell_angstrom": [10.5, 10.5, 30.0], "elements": "O O O Si O O Si Si O O O O O O Si O O Si Si O O O Si O O Si Si Si Si O O O Si Si O O O O O O O O O Si O Si O O O O O O Si Si Si O Si O Si O Si O O Si O Si Si O O O O O O O Hf Hf O O O Hf O O O Hf O Hf Hf O O O O Hf O Hf O O Hf O Hf O Hf O O Hf O Hf O O O O O O Hf O O O O Hf Hf Hf O O O O O Hf O Hf O O O Hf Hf Hf O O Hf O Hf O O O O O O Ta Ta O O Zr O O O Zr Zr O O O Zr Zr O O O O O Zr O O O", "tags": "0101010001001100011110011111000000101000011100110011001110000000111100112121111221111222211111112111122221221222211122112221111212112112212211211111111111111111111111111", "positions_angstrom": [[1.491, 1.993, 9.103], [4.089, 4.988, 11.642], [9.067, 2.102, 5.597], [4.654, 9.084, 12.138], [9.126, 8.83, 7.755], [5.176, 3.051, 13.016], [10.117, 4.784, 8.479], [3.852, 3.66, 6.766], [1.049, 8.034, 7.821], [4.632, 8.748, 10.551], [8.272, 7.332, 5.754], [5.706, 0.946, 8.324], [7.199, 2.179, 9.993], [0.306, 10.149, 9.308], [5.2, 6.271, 7.38], [8.322, 10.027, 5.559], [3.523, 3.583, 8.326], [0.573, 1.042, 10.105], [3.915, 3.402, 12.111], [2.017, 4.452, 10.29], [8.474, 8.801, 12.093], [2.605, 4.09, 5.854], [10.39, 8.672, 8.757], [1.153, 0.718, 11.58], [9.331, 6.37, 12.185], [8.348, 2.246, 11.128], [7.499, 10.062, 11.702], [9.523, 4.791, 11.639], [1.323, 4.971, 6.228], [8.034, 4.657, 5.951], [4.728, 7.453, 6.375], [4.507, 6.543, 8.828], [7.152, 0.854, 9.075], [3.943, 8.838, 6.67], [2.656, 7.093, 10.409], [4.949, 4.838, 6.676], [9.958, 4.873, 10.08], [9.481, 3.463, 7.775], [6.614, 1.457, 5.878], [8.233, 0.871, 7.856], [0.058, 4.29, 5.489], [7.379, 10.088, 10.067], [4.064, 3.463, 16.004], [3.809, 7.847, 9.497], [1.112, 4.947, 7.856], [1.286, 8.006, 6.209], [9.737, 1.927, 10.365], [3.618, 2.509, 10.772], [4.82, 10.1, 6.244], [6.773, 6.34, 7.642], [8.27, 3.758, 11.705], [9.994, 7.791, 10.055], [9.26, 3.594, 6.158], [5.319, 1.043, 6.734], [2.642, 3.101, 9.586], [3.418, 9.954, 12.707], [1.409, 4.424, 13.421], [9.29, 6.03, 7.839], [9.034, 8.709, 6.13], [0.013, 8.662, 5.481], [8.076, 6.075, 6.758], [2.578, 8.879, 5.82], [1.52, 6.485, 5.731], [8.101, 0.973, 6.233], [4.611, 7.711, 12.979], [2.668, 5.662, 11.188], [9.777, 7.902, 11.647], [0.567, 8.52, 12.371], [3.565, 8.89, 8.25], [4.25, 2.17, 6.338], [6.068, 9.861, 12.408], [8.096, 1.01, 12.178], [6.974, 5.318, 23.813], [0.911, 9.541, 20.25], [4.262, 5.555, 23.913], [0.956, 7.938, 16.28], [10.145, 9.24, 17.462], [3.328, 9.36, 21.775], [0.853, 6.11, 17.276], [4.379, 1.652, 23.952], [8.286, 0.203, 23.955], [10.068, 7.807, 14.913], [3.729, 1.92, 18.232], [8.31, 5.766, 19.952], [7.803, 7.777, 19.836], [7.044, 7.245, 23.127], [1.48, 3.511, 22.344], [5.341, 7.268, 24.346], [0.06, 3.435, 23.932], [4.589, 7.515, 19.983], [4.732, 5.775, 15.454], [6.57, 9.652, 16.143], [8.755, 5.551, 15.889], [9.661, 8.906, 19.47], [8.298, 1.355, 21.604], [2.285, 9.311, 15.312], [9.637, 9.026, 23.748], [2.156, 6.728, 20.634], [1.088, 5.472, 19.251], [6.401, 5.558, 19.274], [6.077, 8.839, 19.723], [8.103, 8.003, 24.519], [8.39, 6.128, 21.982], [9.253, 5.055, 23.507], [5.77, 1.902, 22.519], [1.538, 2.122, 18.973], [2.793, 2.062, 22.871], [4.973, 5.342, 22.098], [5.104, 0.65, 16.237], [2.408, 4.968, 23.35], [3.057, 10.444, 24.112], [8.562, 8.959, 22.038], [6.464, 3.824, 22.365], [6.051, 0.214, 20.561], [2.637, 1.155, 20.466], [4.184, 9.921, 18.973], [10.336, 6.715, 23.993], [4.252, 8.882, 23.582], [4.611, 5.435, 19.939], [2.757, 8.64, 19.901], [4.71, 3.602, 24.427], [5.57, 10.463, 24.073], [8.098, 3.242, 23.411], [9.581, 4.716, 18.694], [10.166, 6.926, 19.704], [4.563, 1.515, 20.015], [1.433, 0.765, 17.377], [9.464, 1.747, 23.289], [7.741, 3.746, 20.738], [0.285, 0.297, 23.9], [3.257, 5.445, 18.437], [5.451, 2.408, 17.006], [6.906, 0.062, 22.447], [3.28, 10.169, 17.074], [2.284, 8.557, 17.914], [2.956, 7.295, 23.808], [1.766, 0.166, 22.379], [6.762, 3.232, 15.813], [1.372, 6.773, 22.601], [5.877, 8.716, 22.179], [0.426, 1.776, 21.856], [0.174, 5.119, 21.93], [0.914, 8.742, 22.715], [1.754, 3.8, 20.301], [8.272, 0.192, 16.022], [10.084, 0.568, 16.328], [8.257, 1.868, 19.758], [1.451, 3.741, 17.712], [0.279, 0.409, 14.645], [4.13, 7.571, 14.887], [2.406, 6.714, 15.418], [4.839, 3.427, 20.497], [8.468, 0.042, 19.389], [1.48, 10.069, 13.165], [5.816, 4.291, 14.48], [2.577, 3.343, 13.086], [7.1, 5.475, 13.668], [6.613, 2.093, 18.694], [8.321, 6.842, 14.467], [2.823, 4.961, 16.461], [10.005, 2.141, 19.206], [0.011, 4.061, 12.689], [1.17, 4.441, 15.038], [6.728, 9.1, 17.924], [4.632, 8.762, 16.344], [10.068, 4.374, 16.7], [9.773, 2.397, 16.459], [1.839, 5.807, 12.604], [6.877, 8.089, 14.97]]}, "structure_after_r2SCAN": {"cell_angstrom": [10.5, 10.5, 30.0], "elements": "O O O Si O O Si Si O O O O O O Si O O Si Si O O O Si O O Si Si Si Si O O O Si Si O O O O O O O O O Si O Si O O O O O O Si Si Si O Si O Si O Si O O Si O Si Si O O O O O O O Hf Hf O O O Hf O O O Hf O Hf Hf O O O O Hf O Hf O O Hf O Hf O Hf O O Hf O Hf O O O O O O Hf O O O O Hf Hf Hf O O O O O Hf O Hf O O O Hf Hf Hf O O Hf O Hf O O O O O O Ta Ta O O Zr O O O Zr Zr O O O Zr Zr O O O O O Zr O O O", "tags": "0101010001001100011110011111000000101000011100110011001110000000111100112121111221111222211111112111122221221222211122112221111212112112212211211111111111111111111111111", "positions_angstrom": [[1.491, 1.993, 9.103], [4.222, 4.92, 11.531], [9.067, 2.102, 5.597], [4.781, 9.024, 12.071], [9.126, 8.83, 7.755], [5.369, 2.892, 12.751], [10.117, 4.784, 8.479], [3.852, 3.66, 6.766], [1.049, 8.034, 7.821], [4.74, 8.784, 10.469], [8.272, 7.332, 5.754], [5.706, 0.946, 8.324], [7.237, 2.162, 10.015], [0.312, 10.134, 9.309], [5.2, 6.271, 7.38], [8.322, 10.027, 5.559], [3.523, 3.583, 8.326], [0.622, 1.013, 10.105], [4.056, 3.32, 11.965], [2.072, 4.446, 10.281], [8.597, 8.772, 12.041], [2.605, 4.09, 5.854], [10.39, 8.672, 8.757], [1.287, 0.678, 11.526], [9.477, 6.322, 12.185], [8.402, 2.195, 11.137], [7.598, 10.009, 11.674], [9.616, 4.733, 11.639], [1.323, 4.971, 6.228], [8.034, 4.657, 5.951], [4.728, 7.453, 6.375], [4.507, 6.543, 8.828], [7.152, 0.854, 9.075], [3.943, 8.838, 6.67], [2.74, 7.104, 10.432], [4.949, 4.838, 6.676], [9.989, 4.836, 10.075], [9.481, 3.463, 7.775], [6.614, 1.457, 5.878], [8.233, 0.871, 7.856], [0.058, 4.29, 5.489], [7.418, 10.077, 10.05], [4.343, 3.256, 15.705], [3.856, 7.866, 9.489], [1.112, 4.947, 7.856], [1.286, 8.006, 6.209], [9.783, 1.88, 10.378], [3.67, 2.437, 10.66], [4.82, 10.1, 6.244], [6.773, 6.34, 7.642], [8.372, 3.693, 11.745], [10.034, 7.735, 10.021], [9.26, 3.594, 6.158], [5.319, 1.043, 6.734], [2.646, 3.08, 9.562], [3.582, 9.904, 12.656], [1.587, 4.355, 13.316], [9.29, 6.03, 7.839], [9.034, 8.709, 6.13], [0.013, 8.662, 5.481], [8.076, 6.075, 6.758], [2.578, 8.879, 5.82], [1.52, 6.485, 5.731], [8.101, 0.973, 6.233], [4.782, 7.575, 12.775], [2.8, 5.64, 11.145], [9.887, 7.859, 11.618], [0.695, 8.468, 12.296], [3.565, 8.89, 8.25], [4.25, 2.17, 6.338], [6.194, 9.767, 12.416], [8.16, 0.956, 12.18], [7.408, 5.226, 23.547], [1.308, 9.476, 20.016], [4.696, 5.464, 23.647], [1.324, 7.784, 16.083], [10.515, 9.092, 17.264], [3.763, 9.266, 21.509], [1.238, 5.97, 17.073], [4.812, 1.561, 23.686], [8.72, 0.112, 23.689], [10.332, 7.59, 14.804], [4.07, 1.867, 18.037], [8.697, 5.693, 19.7], [8.164, 7.703, 19.591], [7.477, 7.154, 22.861], [1.914, 3.42, 22.078], [5.774, 7.176, 24.08], [0.494, 3.344, 23.666], [4.969, 7.403, 19.734], [5.21, 5.484, 15.407], [6.832, 9.545, 15.89], [8.999, 5.309, 15.794], [10.038, 8.819, 19.289], [8.73, 1.253, 21.326], [2.304, 9.393, 15.208], [10.07, 8.934, 23.482], [2.544, 6.639, 20.368], [1.466, 5.366, 19.039], [6.795, 5.459, 18.989], [6.427, 8.739, 19.462], [8.536, 7.912, 24.254], [8.823, 6.036, 21.716], [9.686, 4.963, 23.241], [6.203, 1.81, 22.254], [1.921, 2.012, 18.795], [3.226, 1.97, 22.605], [5.406, 5.251, 21.832], [5.402, 0.535, 16.054], [2.842, 4.876, 23.084], [3.49, 10.353, 23.846], [8.995, 8.867, 21.772], [6.898, 3.732, 22.099], [6.484, 0.119, 20.285], [3.058, 1.045, 20.25], [4.543, 9.832, 18.723], [10.769, 6.623, 23.727], [4.685, 8.79, 23.316], [5.024, 5.323, 19.685], [3.148, 8.551, 19.653], [5.143, 3.511, 24.161], [6.004, 10.371, 23.807], [8.531, 3.151, 23.145], [9.975, 4.619, 18.508], [10.548, 6.854, 19.465], [4.977, 1.423, 19.779], [1.736, 0.688, 17.213], [9.897, 1.655, 23.024], [8.135, 3.658, 20.472], [0.718, 0.206, 23.634], [3.669, 5.298, 18.19], [5.741, 2.292, 16.784], [7.34, -0.029, 22.181], [3.543, 10.076, 16.822], [2.638, 8.44, 17.687], [3.389, 7.204, 23.542], [2.199, 0.074, 22.113], [7.086, 2.956, 15.52], [1.806, 6.681, 22.335], [6.31, 8.625, 21.913], [0.855, 1.69, 21.595], [0.6, 5.026, 21.652], [1.348, 8.65, 22.45], [2.206, 3.714, 20.06], [8.599, -0.059, 15.766], [10.384, 0.394, 16.149], [8.632, 1.78, 19.496], [1.806, 3.614, 17.504], [0.442, 0.53, 14.405], [4.819, 7.26, 14.69], [2.952, 6.67, 15.294], [5.252, 3.334, 20.267], [8.869, -0.025, 19.028], [1.646, 10.002, 13.103], [6.123, 4.022, 14.244], [2.754, 3.279, 12.984], [7.324, 5.368, 13.528], [6.944, 2.005, 18.44], [8.581, 6.632, 14.423], [3.181, 4.832, 16.263], [10.397, 2.107, 19.086], [0.156, 4.008, 12.642], [1.417, 4.377, 14.927], [6.999, 8.905, 17.624], [4.832, 8.71, 15.984], [10.409, 4.174, 16.549], [9.996, 2.202, 16.446], [2.001, 5.758, 12.57], [7.016, 7.84, 14.833]]}, "run_times": ["melt and quench of 2 cells with the learned potential PET-MAD, 64 runs (169 atoms): 3,575 to 5,745 s each on 4 vCPUs (AMD EPYC).", "r²SCAN relaxation, 128 runs (169 atoms): 101 to 1,097 s each on 16 vCPUs (AMD EPYC, Intel Xeon).", "HSE06 single point, 4 runs (169 atoms): 649 to 826 s each on 16 vCPUs (AMD EPYC, Intel Xeon)."]}